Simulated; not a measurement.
{"formula": "ZnGaSn2", "space_group": "P4/mmm", "property": "relaxed structure and formation energy", "method": {"name": "r²SCAN", "program": "dft", "known_error": "On alloys and other crystals with few anions or none in our tests, it missed measured formation enthalpies by 0.05 eV per atom and volumes by 1.5% on average. Its competing phases and elements may have used any of our builds. Put on one zero, their energies agreed within 0.13 meV per atom in nine of ten, but about one magnetic run in fifty ended in another state."}, "notes": ["The values with spin–orbit coupling rest on a further run, with no atom moved. All the others leave it out.", "The hull is built from a list of measured and predicted phases of these elements, in the same method. Most of those were relaxed by a learned potential and then loosely by DFT, which in a few left the potential's cell as it was.", "The states at the Fermi level are averaged over about 0.1 eV.", "The formation energy is relative to hcp Zn, α-Ga and grey Sn.", "Our list of phases has no other structure of this formula, so none was compared.", "r²SCAN puts grey tin, the reference for Sn, about 0.1 eV per atom too far below white tin, the metal (against the real difference in Mehl et al., arXiv:2010.07168). So a metal's formation energy can be about 0.1 eV too high for each Sn atom, as our fit to measured intermetallics also finds, with a wide scatter. That changes its energy above the hull only where elemental Sn is a competing phase."], "values": {"formation_energy_eV_per_atom": 0.245, "energy_above_hull_meV_per_atom": 245, "cohesive_energy_eV_per_atom": 2.46, "band_gap_eV": 0.0, "states_at_fermi_level_per_eV_per_atom": 0.43, "unenhanced_sommerfeld_coefficient_mJ_per_K2_per_mol_of_atoms": 1.01, "density_g_per_cm3": 7.02, "volume_Å3_per_atom": 22.02, "magnetic_order": "none", "formation_energy_with_spin_orbit_eV_per_atom": 0.249, "band_gap_with_spin_orbit_eV": 0.0, "states_at_fermi_level_with_spin_orbit_per_eV_per_atom": 0.43, "dimensions_of_bonding": 3, "is_polar": false, "nearest_neighbours_Å": {"Ga–Sn": 3.09, "Zn–Sn": 3.09}, "neighbours": {"Zn": "8 Sn at 3.09 Å and 4 Ga at 3.30 Å [cuboctahedron]", "Ga": "8 Sn at 3.09 Å and 4 Zn at 3.30 Å [cuboctahedron]", "Sn": "4 Zn at 3.09 Å, 4 Ga at 3.09 Å and 4 Sn at 3.30 Å [cuboctahedron]"}, "lowest_mixture_of_other_formulas": [{"formula": "Sn", "share_of_atoms": 0.5}, {"formula": "Ga", "share_of_atoms": 0.25}, {"formula": "Zn", "share_of_atoms": 0.25}], "energy_above_that_mixture_meV_per_atom": 245}, "structure": {"cell": {"a": 4.672, "c": 4.035}, "sites": [["Zn", "1a", 0, 0, 0], ["Ga", "1c", 0.5, 0.5, 0], ["Sn", "2e", 0, 0.5, 0.5]], "relaxed_in": "r²SCAN", "before_relaxation": {"source": "a calculated one from the Alexandria database", "space_group": "P4/mmm", "cell": {"a": 4.883, "c": 3.807}, "sites": [["Zn", "1a", 0, 0, 0], ["Ga", "1c", 0.5, 0.5, 0], ["Sn", "2e", 0, 0.5, 0.5]]}}, "notes_on_the_results": {"notes": ["DFT reaches this structure both by itself and after a learned potential has taken the relaxation's first steps. No distortion of lower symmetry was looked for, except any that an order of spins or orbitals brings, so the crystal may be unstable against one.", "No moments survive from a start with parallel spins."]}, "run_times": {"relaxation_and_ground_state": ["The learned potential PET-MAD, first guess at the structure, which DFT may not use (4 atoms): 17 s on 4 vCPUs (AMD EPYC).", "r²SCAN single point, 4 runs (4 atoms): from 6 s (360 k-points, light settings) to 17 s (96 k-points, spin-polarised) on 4 vCPUs (Intel Xeon), summing to 41 s.", "r²SCAN relaxation, 4 runs (4 atoms): from 8 s (160 k-points, 4 steps) to 40 s (432 k-points, 8 steps) on 4 vCPUs, summing to 82 s.", "r²SCAN relaxation (4 atoms, 2,420 k-points, 8 steps): 10 s on 16 vCPUs (AMD EPYC).", "r²SCAN single point with band energies (4 atoms, 490 k-points, bands at 229 k-points): 26 s on 4 vCPUs (Intel Xeon).", "r²SCAN single point with density of states (4 atoms, 1,728 k-points): 18 s on 4 vCPUs (Intel Xeon).", "r²SCAN+SOC single point with density of states (4 atoms, 1,728 k-points): 21 s on 16 vCPUs (Intel Xeon).", "Together these used 21 vCPU-minutes."]}}